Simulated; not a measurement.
{"formula": "La3Ni2Pt2Ge4", "space_group": "Immm", "property": "relaxed structure and formation energy", "method": {"name": "r²SCAN", "program": "dft", "known_error": "On alloys and other crystals with few anions or none in our tests, it missed measured formation enthalpies by 0.05 eV per atom and volumes by 1.5% on average. Its competing phases and elements may have used any of our builds. Put on one zero, their energies agreed within 0.13 meV per atom in nine of ten, but about one magnetic run in fifty ended in another state."}, "notes": ["A learned potential took the relaxation's first steps, and DFT finished it. No distortion of lower symmetry was looked for, except any that an order of spins or orbitals brings, so the crystal may be unstable against one.", "The values with spin–orbit coupling rest on a further run, with no atom moved. All the others leave it out.", "The hull is built from a list of measured and predicted phases of these elements, in the same method. Most of those were relaxed by a learned potential and then loosely by DFT, which in a few left the potential's cell as it was.", "In our tests the cohesive energies of 22 transition metals missed by 0.4 eV per atom on average, and a compound carries its elements' errors in proportion.", "The states at the Fermi level are averaged over about 0.1 eV.", "A label such as La1 counts that element's sites, in the structure's order.", "The formation energy is relative to double hcp La, ferromagnetic fcc Ni, fcc Pt and diamond Ge.", "Our list of phases has no other structure of this formula, so none was compared."], "structure": {"cell": {"a": 4.203, "b": 4.325, "c": 24.58}, "sites": [["La", "2a", 0, 0, 0], ["La", "4j", 0.5, 0, 0.3479], ["Ni", "4i", 0, 0, 0.2493], ["Pt", "4j", 0.5, 0, 0.1009], ["Ge", "4i", 0, 0, 0.4489], ["Ge", "4j", 0.5, 0, 0.2042]], "relaxed_in": "r²SCAN", "before_relaxation": {"source": "a calculated one from the Open Quantum Materials Database", "space_group": "Immm", "cell": {"a": 4.184, "b": 4.352, "c": 24.794}, "sites": [["La", "2a", 0, 0, 0], ["La", "4j", 0.5, 0, 0.3477], ["Ni", "4i", 0, 0, 0.2499], ["Pt", "4j", 0.5, 0, 0.1005], ["Ge", "4i", 0, 0, 0.449], ["Ge", "4j", 0.5, 0, 0.2034]]}}, "values": {"formation_energy_eV_per_atom": -0.968, "energy_above_hull_meV_per_atom": 9, "cohesive_energy_eV_per_atom": 5.33, "band_gap_eV": 0.0, "states_at_fermi_level_per_eV_per_atom": 0.75, "unenhanced_sommerfeld_coefficient_mJ_per_K2_per_mol_of_atoms": 1.76, "density_g_per_cm3": 9.03, "volume_Å3_per_atom": 20.31, "magnetic_order": "none", "formation_energy_with_spin_orbit_eV_per_atom": -0.962, "band_gap_with_spin_orbit_eV": 0.0, "states_at_fermi_level_with_spin_orbit_per_eV_per_atom": 0.75, "dimensions_of_bonding": 3, "is_polar": false, "nearest_neighbours_Å": {"Ni–Ge": 2.38, "Pt–Ge": 2.48, "La–Ni": 3.21, "La–Pt": 3.25}, "neighbours": {"La1": "4 Pt at 3.25 Å and 8 Ge at 3.27 Å", "La2": "4 Ni (2 at 3.21 and 2 at 3.22 Å), 6 Ge (2 at 3.25 and 4 at 3.28 Å) and 4 Pt at 3.27 Å [1 more Ge at 3.53 Å]", "Ni": "4 Ge (2 at 2.38 and 2 at 2.45 Å), 4 Ni at 3.02 Å and 4 La (2 at 3.21 and 2 at 3.22 Å)", "Pt": "3 Ge (2 at 2.48 and 1 at 2.54 Å) and 6 La (2 at 3.25 and 4 at 3.27 Å)", "Ge1": "2 Pt at 2.48 Å, 1 Ge at 2.51 Å and 6 La (2 at 3.25 and 4 at 3.27 Å)", "Ge2": "4 Ni (2 at 2.38 and 2 at 2.45 Å), 1 Pt at 2.54 Å and 4 La at 3.28 Å [1 more La at 3.53 Å]"}, "lowest_mixture_of_other_formulas": [{"formula": "LaPtGe", "space_group": "I4_1md", "share_of_atoms": 0.545, "formation_energy_eV_per_atom": -1.206, "structure_is_from": "the Materials Project"}, {"formula": "LaNi2Ge2", "space_group": "I4/mmm", "share_of_atoms": 0.455, "formation_energy_eV_per_atom": -0.701, "structure_is_from": "the Materials Project"}], "energy_above_that_mixture_meV_per_atom": 9}, "notes_on_the_results": {"notes": ["No lower state came from starting with parallel or opposed spins. The first, coarse run had moments, which died in the relaxation."]}, "run_times": {"relaxation_and_ground_state": ["The learned potential PET-OMat, first guess at the structure, which DFT may not use (11 atoms): 12 s on 4 vCPUs (AMD EPYC).", "r²SCAN single point, 8 runs (11 atoms): from 12 s (144 k-points, light settings) to 33 s (144 k-points, spin-polarised, light settings) on 4 vCPUs (AMD EPYC), summing to 3.1 min.", "r²SCAN single point, 4 runs (22 atoms, spin-polarised, light settings): from 23 s (72 k-points) to 36 s (100 k-points) on 16 vCPUs (AMD EPYC), summing to 1.9 min.", "r²SCAN relaxation, 2 runs (11 atoms, 200 k-points, spin-polarised, 5 steps): 22 to 30 s each on 16 vCPUs (AMD EPYC).", "r²SCAN single point with band energies (11 atoms, 200 k-points, bands at 174 k-points): 15 s on 16 vCPUs (AMD EPYC).", "r²SCAN single point with density of states (11 atoms, 147 k-points, 1,176-point k-mesh for the density of states): 15 s on 16 vCPUs (AMD EPYC).", "r²SCAN+SOC single point with density of states (11 atoms, 147 k-points, 1,176-point k-mesh for the density of states): 59 s on 16 vCPUs (AMD EPYC).", "Together these used 82 vCPU-minutes."]}}